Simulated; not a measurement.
{"material": "Al on F-terminated diamond(110)", "family": "contacts to diamond", "design": {"semiconductor": "diamond", "face": "(110)", "contact": "Al", "termination": "F"}, "name": "Al on F-terminated diamond(110)", "semiconductor": "diamond", "semiconductor_face": "(110)", "contact": "Al", "contact_structure": "fcc", "contact_space_group": "Fm-3m", "spin": "none, so any magnetic order is left out", "terminating_element": "F", "segregated_element": null, "method": "Periodic cells of alternating semiconductor and contact, each with two interfaces and its own orientation of the contact, which takes the strain. The learned potential PET-MAD chose each cell's endings and arrangement. Our DFT code then relaxed all but the semiconductor's middle in r²SCAN (PAW, 480 eV). A barrier joins r²SCAN's Fermi level to the bulk's HSE06 band edges through the electrostatic potential in that middle, with spin–orbit coupling in the valence edge. It and the interface energy are means of the cell's two interfaces. The interface energy is against the bulk semiconductor and the strained contact, whose strain energy is the learned potential's, at the chemical potentials given, which are in the middle of any range that is left free, and against the pure element for any added atoms. That with no reservoir has each cell at the potentials that favour it least, of those that the two crystals allow. A relaxation has settled once its forces are under 0.12 eV/Å and the next step promises under 0.03 eV, or once they are under 0.35 eV/Å and two steps have gained under 0.03 eV.", "check_against_measurements": {"summary": "This method failed its comparison with measurements on such contacts. Against published hole barriers of 38 contacts on bare or terminated diamond, it was 0.62 eV off (root mean square), and 0.31 eV too high on average. The difference between two contacts or terminations was 0.66 eV off, which ties with the 0.67 eV of predicting none. Compounds and interface energies are unchecked. That comparison came before terminated faces were made to keep their order, and a rerun of most of those cases was no better. The calculated gap is 5.30 eV, against a measured 5.47 (as quoted by Baumann and Nemanich, Journal of Applied Physics 83, 2072, 1998). So these values are this method's, and aren't known to be a real contact's.", "properties": {}}, "notes": ["the interface energy includes the added atoms' binding, against their own gas or crystal, so it can be negative", "every interface is clean and at 0 K; the search lets the outer 3 to 4 Å of each crystal mix, which for a reactive metal can take up most or all of the contact, as that may be only 11 Å thick", "the search is short and can miss the lowest arrangement, and the barriers have no image lowering or band bending", "the k-mesh is shifted to leave out the zone's centre, so states at a band's very edge aren't sampled; a negative barrier means that the Fermi level lies in the band, and its size is rough", "VASP supplied the band edges' small steps from the k-mesh to the true extrema, and the spin–orbit shift", "each face has one terminating atom for each of its outer atoms, and the search favoured arrangements that keep that layer on it under the contact"], "caution": "Some of these results are doubtful; see the notes after them.", "electron_barrier_eV": 0.75, "hole_barrier_eV": 4.54, "hse06_band_gap_eV": 5.3, "interface_energy_J_per_m2": -3.66, "interface_energy_with_no_reservoir_J_per_m2": -3.66, "values_are": "means over the cells", "cells_without_a_result": 0, "barrier_standard_error_eV": 0.13, "barrier_standard_error_is": "from the 0.23 eV by which such a contact's cells usually scatter", "chemical_potentials_against_the_elements_eV": {"C": 0.0, "Al": 0.0}, "cells": [{"contact_face": "(111)", "contact_strains_percent": [3.0, 0.9], "area_angstrom2": 35.9, "formula": "C112Al30F16", "electron_barrier_eV": 0.66, "hole_barrier_eV": 4.63, "interface_energy_J_per_m2": -3.81, "k_mesh": [6, 4, 1], "largest_force_eV_per_angstrom": 0.079, "relaxation_settled": true, "thickest_mixed_layer_angstrom": 0.0, "contact_atoms": 30, "contact_atoms_over_3.6_angstrom_from_the_semiconductors": 30, "structure_from_the_learned_potential": {"lattice_angstrom": [[-5.035, 0.0, 0.0], [-2.518, -7.121, 0.0], [-2.249, 0.27, 35.76]], "species": ["Al", "Al", "Al", "Al", "Al", "Al", "Al", "Al", "Al", "Al", "F", "F", "F", "F", "F", "F", "F", "F", "C", "C", "C", "C", "C", "C", "C", "C", "C", "C", "C", "C", "C", "C", "C", "C", "C", "C", "C", "C", "C", "C", "C", "C", "C", "C", "C", "C", "C", "C", "C", "C", "C", "C", "C", "C", "C", "C", "C", "C", "C", "C", "C", "C", "C", "C", "C", "C", "C", "C", "C", "C", "C", "C", "C", "C", "C", "C", "C", "C", "C", "C", "C", "C", "C", "C", "C", "C", "C", "C", "C", "C", "C", "C", "C", "C", "C", "C", "C", "C", "C", "C", "C", "C", "C", "C", "C", "C", "C", "C", "C", "C", "C", "C", "C", "C", "C", "C", "C", "C", "C", "C", "C", "C", "C", "C", "C", "C", "C", "C", "C", "C", "F", "F", "F", "F", "F", "F", "F", "F", "Al", "Al", "Al", "Al", "Al", "Al", "Al", "Al", "Al", "Al", "Al", "Al", "Al", "Al", "Al", "Al", "Al", "Al", "Al", "Al"], "cartesian_positions_angstrom": [[-0.719, -1.272, -15.73], [-5.751, -6.971, -15.729], [-5.76, -4.123, -15.726], [-3.229, -2.699, -15.727], [-3.232, -5.543, -15.724], [-4.909, -2.692, -13.47], [-4.908, -5.538, -13.45], [-7.428, -6.976, -13.454], [-2.396, -1.268, -13.43], [-2.394, -4.124, -13.406], [-2.51, -3.999, -10.666], [-5.034, -0.449, -10.662], [-2.518, -0.434, -10.668], [-5.033, -4.004, -10.665], [-3.772, -5.857, -10.622], [-6.297, -5.857, -10.61], [-1.253, -2.297, -10.618], [-3.772, -2.294, -10.619], [-5.034, -0.918, -9.381], [-2.523, -4.481, -9.382], [-3.779, -5.316, -9.367], [-5.036, -4.48, -9.38], [-2.52, -0.924, -9.384], [-1.255, -1.756, -9.369], [-3.78, -1.761, -9.372], [-6.299, -5.31, -9.37], [-5.039, -3.544, -8.178], [-2.516, -3.548, -8.182], [-2.52, -7.107, -8.181], [-5.038, -7.108, -8.183], [-3.776, -2.683, -8.172], [-1.261, -2.681, -8.174], [-3.776, -6.249, -8.175], [-6.298, -6.243, -8.18], [-5.036, -0.892, -6.918], [-2.518, -4.457, -6.92], [-2.519, -0.893, -6.919], [-5.039, -4.456, -6.922], [-1.259, -1.782, -6.914], [-3.778, -1.782, -6.914], [-3.779, -5.345, -6.917], [-6.295, -5.342, -6.918], [-2.521, -7.122, -5.658], [-5.039, -3.563, -5.663], [-1.262, -2.676, -5.662], [-2.518, -3.562, -5.666], [-6.295, -6.234, -5.665], [-5.037, -7.119, -5.661], [-3.777, -2.678, -5.662], [-3.778, -6.236, -5.658], [-5.042, -0.894, -4.398], [-2.515, -4.451, -4.406], [-6.293, -5.343, -4.404], [-2.523, -0.89, -4.404], [-1.268, -1.784, -4.405], [-3.781, -1.783, -4.405], [-5.035, -4.454, -4.403], [-3.774, -5.339, -4.404], [-5.036, -3.561, -3.147], [-6.294, -6.231, -3.147], [-2.518, -3.561, -3.147], [-3.777, -6.231, -3.147], [-2.518, 0.0, -3.147], [-3.777, -2.67, -3.147], [0.0, 0.0, -3.147], [-1.259, -2.67, -3.147], [-3.777, -1.78, -1.888], [-5.036, -4.451, -1.888], [-1.259, -1.78, -1.888], [-2.518, -4.451, -1.888], [-3.777, -5.341, -1.888], [-2.518, -0.89, -1.888], [-6.294, -5.341, -1.888], [-5.036, -0.89, -1.888], [-2.518, 0.0, -0.629], [-3.777, -2.67, -0.629], [0.0, 0.0, -0.629], [-1.259, -2.67, -0.629], [-2.518, -3.561, -0.629], [-3.777, -6.231, -0.629], [-5.036, -3.561, -0.629], [-6.294, -6.231, -0.629], [-3.777, -5.341, 0.629], [-2.518, -0.89, 0.629], [-6.294, -5.341, 0.629], [-5.036, -0.89, 0.629], [-1.259, -1.78, 0.629], [-2.518, -4.451, 0.629], [-3.777, -1.78, 0.629], [-5.036, -4.451, 0.629], [-2.518, -3.561, 1.888], [-3.777, -6.231, 1.888], [-5.036, -3.561, 1.888], [-6.294, -6.231, 1.888], [0.0, 0.0, 1.888], [-1.259, -2.67, 1.888], [-2.518, 0.0, 1.888], [-3.777, -2.67, 1.888], [-1.259, -1.78, 3.147], [-2.518, -4.451, 3.147], [-3.777, -1.78, 3.147], [-5.036, -4.451, 3.147], [-6.294, -5.341, 3.147], [-5.036, -0.89, 3.147], [-3.777, -5.341, 3.147], [-2.518, -0.89, 3.147], [-1.258, -2.67, 4.404], [-5.037, -7.124, 4.404], [-2.519, -3.556, 4.404], [-2.523, -7.123, 4.4], [-5.037, -3.564, 4.404], [-6.297, -6.237, 4.405], [-3.781, -2.669, 4.407], [-3.778, -6.234, 4.402], [-5.035, -4.469, 5.658], [-2.518, -0.906, 5.662], [-1.257, -1.764, 5.665], [-2.518, -4.475, 5.655], [-5.036, -0.898, 5.665], [-3.781, -1.762, 5.671], [-6.292, -5.332, 5.669], [-3.78, -5.332, 5.67], [-5.038, -7.093, 6.851], [-2.511, -3.528, 6.84], [-5.024, -3.538, 6.848], [-2.519, -7.096, 6.862], [-1.246, -2.707, 6.862], [-3.772, -2.701, 6.867], [-3.778, -6.262, 6.875], [-6.295, -6.26, 6.879], [-2.529, -0.516, 8.095], [-5.025, -4.062, 8.105], [-5.032, -0.519, 8.103], [-2.51, -4.076, 8.085], [-1.262, -2.217, 8.139], [-3.777, -2.231, 8.158], [-3.774, -5.781, 8.156], [-6.276, -5.774, 8.16], [-3.827, -2.443, 10.885], [-6.345, -6.71, 10.914], [-3.828, -5.295, 10.926], [-6.348, -3.86, 10.931], [-1.312, -1.014, 10.949], [-2.992, -3.858, 13.202], [-2.995, -1.015, 13.205], [-5.507, -5.286, 13.207], [-5.5, -2.438, 13.204], [-2.989, -6.707, 13.209], [-2.142, -2.434, 15.481], [-4.662, -1.01, 15.485], [-4.662, -6.708, 15.483], [-2.144, -5.281, 15.484], [-4.662, -3.859, 15.484], [-6.331, -3.856, 17.755], [-3.812, -2.432, 17.75], [-1.295, -1.009, 17.754], [-6.33, -6.703, 17.752], [-3.813, -5.281, 17.752]]}, "structure_relaxed_in_r2scan": {"lattice_angstrom": [[-5.035, 0.0, 0.0], [-2.518, -7.121, 0.0], [-2.288, 0.234, 37.442]], "species": ["Al", "Al", "Al", "Al", "Al", "Al", "Al", "Al", "Al", "Al", "F", "F", "F", "F", "F", "F", "F", "F", "C", "C", "C", "C", "C", "C", "C", "C", "C", "C", "C", "C", "C", "C", "C", "C", "C", "C", "C", "C", "C", "C", "C", "C", "C", "C", "C", "C", "C", "C", "C", "C", "C", "C", "C", "C", "C", "C", "C", "C", "C", "C", "C", "C", "C", "C", "C", "C", "C", "C", "C", "C", "C", "C", "C", "C", "C", "C", "C", "C", "C", "C", "C", "C", "C", "C", "C", "C", "C", "C", "C", "C", "C", "C", "C", "C", "C", "C", "C", "C", "C", "C", "C", "C", "C", "C", "C", "C", "C", "C", "C", "C", "C", "C", "C", "C", "C", "C", "C", "C", "C", "C", "C", "C", "C", "C", "C", "C", "C", "C", "C", "C", "F", "F", "F", "F", "F", "F", "F", "F", "Al", "Al", "Al", "Al", "Al", "Al", "Al", "Al", "Al", "Al", "Al", "Al", "Al", "Al", "Al", "Al", "Al", "Al", "Al", "Al"], "cartesian_positions_angstrom": [[-0.72, -1.273, -16.537], [-5.756, -6.97, -16.537], [-5.755, -4.122, -16.537], [-3.238, -2.697, -16.537], [-3.238, -5.546, -16.537], [-4.919, -2.697, -14.241], [-4.919, -5.546, -14.241], [-7.436, -6.969, -14.242], [-2.401, -1.273, -14.241], [-2.402, -4.121, -14.243], [-2.516, -3.958, -10.614], [-5.036, -0.396, -10.612], [-2.519, -0.396, -10.612], [-5.033, -3.96, -10.614], [-3.775, -5.806, -10.63], [-6.296, -5.806, -10.63], [-1.261, -2.244, -10.631], [-3.778, -2.247, -10.63], [-5.036, -0.916, -9.377], [-2.517, -4.475, -9.377], [-3.776, -5.311, -9.382], [-5.035, -4.475, -9.377], [-2.519, -0.916, -9.377], [-1.26, -1.752, -9.382], [-3.777, -1.753, -9.383], [-6.294, -5.311, -9.382], [-5.036, -3.548, -8.179], [-2.518, -3.547, -8.178], [-2.518, -7.108, -8.179], [-5.036, -7.108, -8.179], [-3.777, -2.684, -8.182], [-1.259, -2.684, -8.182], [-3.777, -6.244, -8.182], [-6.294, -6.244, -8.183], [-5.036, -0.889, -6.922], [-2.518, -4.451, -6.922], [-2.518, -0.89, -6.923], [-5.035, -4.451, -6.922], [-1.259, -1.779, -6.924], [-3.777, -1.779, -6.924], [-3.777, -5.34, -6.924], [-6.295, -5.34, -6.924], [-2.518, -7.122, -5.663], [-5.036, -3.561, -5.664], [-1.259, -2.67, -5.665], [-2.518, -3.561, -5.664], [-6.294, -6.231, -5.664], [-5.036, -7.122, -5.664], [-3.777, -2.67, -5.665], [-3.776, -6.23, -5.664], [-5.036, -0.89, -4.405], [-2.518, -4.45, -4.406], [-6.294, -5.34, -4.406], [-2.518, -0.891, -4.405], [-1.259, -1.78, -4.406], [-3.777, -1.78, -4.406], [-5.035, -4.45, -4.406], [-3.777, -5.34, -4.405], [-5.036, -3.561, -3.147], [-6.294, -6.231, -3.147], [-2.518, -3.561, -3.147], [-3.777, -6.231, -3.147], [-2.518, 0.0, -3.147], [-3.777, -2.67, -3.147], [0.0, 0.0, -3.147], [-1.259, -2.67, -3.147], [-3.777, -1.78, -1.888], [-5.036, -4.451, -1.888], [-1.259, -1.78, -1.888], [-2.518, -4.451, -1.888], [-3.777, -5.341, -1.888], [-2.518, -0.89, -1.888], [-6.294, -5.341, -1.888], [-5.036, -0.89, -1.888], [-2.518, 0.0, -0.629], [-3.777, -2.67, -0.629], [0.0, 0.0, -0.629], [-1.259, -2.67, -0.629], [-2.518, -3.561, -0.629], [-3.777, -6.231, -0.629], [-5.036, -3.561, -0.629], [-6.294, -6.231, -0.629], [-3.777, -5.341, 0.629], [-2.518, -0.89, 0.629], [-6.294, -5.341, 0.629], [-5.036, -0.89, 0.629], [-1.259, -1.78, 0.629], [-2.518, -4.451, 0.629], [-3.777, -1.78, 0.629], [-5.036, -4.451, 0.629], [-2.518, -3.561, 1.888], [-3.777, -6.231, 1.888], [-5.036, -3.561, 1.888], [-6.294, -6.231, 1.888], [0.0, 0.0, 1.888], [-1.259, -2.67, 1.888], [-2.518, 0.0, 1.888], [-3.777, -2.67, 1.888], [-1.259, -1.78, 3.147], [-2.518, -4.451, 3.147], [-3.777, -1.78, 3.147], [-5.036, -4.451, 3.147], [-6.294, -5.341, 3.147], [-5.036, -0.89, 3.147], [-3.777, -5.341, 3.147], [-2.518, -0.89, 3.147], [-1.259, -2.67, 4.405], [-5.035, -7.121, 4.406], [-2.518, -3.56, 4.406], [-2.518, -7.121, 4.406], [-5.036, -3.56, 4.406], [-6.294, -6.231, 4.405], [-3.777, -2.671, 4.405], [-3.777, -6.231, 4.405], [-5.035, -4.465, 5.664], [-2.518, -0.903, 5.664], [-1.259, -1.768, 5.662], [-2.518, -4.464, 5.664], [-5.035, -0.903, 5.665], [-3.777, -1.768, 5.662], [-6.294, -5.328, 5.662], [-3.776, -5.329, 5.661], [-5.035, -7.091, 6.862], [-2.519, -3.532, 6.863], [-5.035, -3.533, 6.863], [-2.517, -7.092, 6.863], [-1.259, -2.698, 6.859], [-3.777, -2.696, 6.859], [-3.776, -6.257, 6.859], [-6.294, -6.257, 6.86], [-2.515, -0.466, 8.111], [-5.036, -4.03, 8.112], [-5.034, -0.466, 8.112], [-2.518, -4.026, 8.113], [-1.261, -2.182, 8.097], [-3.778, -2.181, 8.098], [-3.778, -5.738, 8.096], [-6.291, -5.741, 8.098], [-3.815, -2.416, 11.601], [-6.333, -6.688, 11.6], [-3.815, -5.265, 11.603], [-6.332, -3.841, 11.601], [-1.298, -0.992, 11.602], [-2.978, -3.84, 13.892], [-2.979, -0.991, 13.892], [-5.497, -5.264, 13.892], [-5.496, -2.416, 13.892], [-2.978, -6.688, 13.892], [-2.157, -2.44, 16.225], [-4.674, -1.016, 16.225], [-4.674, -6.713, 16.225], [-2.157, -5.288, 16.225], [-4.674, -3.864, 16.225], [-6.347, -3.864, 18.564], [-3.829, -2.439, 18.564], [-1.311, -1.015, 18.564], [-6.347, -6.712, 18.564], [-3.829, -5.288, 18.564]]}}, {"contact_face": "(110)", "contact_strains_percent": [3.0, 3.0], "area_angstrom2": 35.9, "formula": "C104Al26F16", "electron_barrier_eV": 0.71, "hole_barrier_eV": 4.58, "interface_energy_J_per_m2": -3.55, "k_mesh": [6, 4, 1], "largest_force_eV_per_angstrom": 0.56, "relaxation_settled": false, "thickest_mixed_layer_angstrom": 0.0, "contact_atoms": 26, "contact_atoms_over_3.6_angstrom_from_the_semiconductors": 26, "structure_from_the_learned_potential": {"lattice_angstrom": [[5.035, 0.0, 0.0], [0.0, 7.121, 0.0], [-0.462, -2.95, 32.892]], "species": ["Al", "Al", "Al", "Al", "Al", "Al", "Al", "Al", "F", "F", "F", "F", "F", "F", "F", "F", "C", "C", "C", "C", "C", "C", "C", "C", "C", "C", "C", "C", "C", "C", "C", "C", "C", "C", "C", "C", "C", "C", "C", "C", "C", "C", "C", "C", "C", "C", "C", "C", "C", "C", "C", "C", "C", "C", "C", "C", "C", "C", "C", "C", "C", "C", "C", "C", "C", "C", "C", "C", "C", "C", "C", "C", "C", "C", "C", "C", "C", "C", "C", "C", "C", "C", "C", "C", "C", "C", "C", "C", "C", "C", "C", "C", "C", "C", "C", "C", "C", "C", "C", "C", "C", "C", "C", "C", "C", "C", "C", "C", "C", "C", "C", "C", "C", "C", "C", "C", "C", "C", "C", "C", "F", "F", "F", "F", "F", "F", "F", "F", "Al", "Al", "Al", "Al", "Al", "Al", "Al", "Al", "Al", "Al", "Al", "Al", "Al", "Al", "Al", "Al", "Al", "Al"], "cartesian_positions_angstrom": [[3.562, 5.154, -12.962], [0.245, 2.815, -12.955], [1.9, 0.427, -12.726], [4.415, 0.447, -11.418], [2.692, 2.811, -11.4], [1.099, 5.191, -11.404], [3.64, 5.208, -10.253], [0.148, 2.819, -10.241], [3.787, 4.861, -8.141], [1.262, 1.295, -8.13], [1.251, 4.861, -8.104], [3.769, 1.292, -8.113], [5.042, 3.146, -8.15], [2.508, 6.712, -8.121], [2.527, 3.161, -8.115], [0.002, 6.712, -8.116], [1.263, 1.8, -6.864], [1.258, 5.374, -6.838], [3.777, 1.817, -6.85], [2.51, 6.211, -6.857], [0.003, 6.206, -6.85], [3.773, 5.389, -6.837], [2.513, 2.641, -6.846], [5.043, 2.627, -6.839], [1.259, 0.886, -5.658], [5.04, 3.58, -5.662], [0.002, 0.018, -5.655], [3.772, 4.433, -5.661], [1.261, 4.443, -5.648], [3.777, 0.878, -5.658], [2.515, 0.017, -5.654], [2.512, 3.57, -5.654], [-0.003, 6.236, -4.395], [3.774, 1.775, -4.395], [1.262, 1.78, -4.396], [5.034, 2.666, -4.404], [1.26, 5.347, -4.397], [2.52, 6.236, -4.396], [3.775, 5.34, -4.402], [2.52, 2.67, -4.399], [0.0, 0.0, -3.147], [3.777, 4.451, -3.147], [0.0, 3.561, -3.147], [3.777, 0.89, -3.147], [2.518, 0.0, -3.147], [1.259, 4.451, -3.147], [2.518, 3.561, -3.147], [1.259, 0.89, -3.147], [1.259, 1.78, -1.888], [0.0, 6.231, -1.888], [1.259, 5.341, -1.888], [0.0, 2.67, -1.888], [3.777, 1.78, -1.888], [2.518, 6.231, -1.888], [3.777, 5.341, -1.888], [2.518, 2.67, -1.888], [2.518, 3.561, -0.629], [1.259, 0.89, -0.629], [2.518, 0.0, -0.629], [1.259, 4.451, -0.629], [0.0, 3.561, -0.629], [3.777, 0.89, -0.629], [0.0, 0.0, -0.629], [3.777, 4.451, -0.629], [3.777, 5.341, 0.629], [2.518, 2.67, 0.629], [3.777, 1.78, 0.629], [2.518, 6.231, 0.629], [1.259, 5.341, 0.629], [0.0, 2.67, 0.629], [1.259, 1.78, 0.629], [0.0, 6.231, 0.629], [0.0, 0.0, 1.888], [3.777, 4.451, 1.888], [0.0, 3.561, 1.888], [3.777, 0.89, 1.888], [2.518, 0.0, 1.888], [1.259, 4.451, 1.888], [2.518, 3.561, 1.888], [1.259, 0.89, 1.888], [1.259, 1.78, 3.147], [0.0, 6.231, 3.147], [1.259, 5.341, 3.147], [0.0, 2.67, 3.147], [3.777, 1.78, 3.147], [2.518, 6.231, 3.147], [3.777, 5.341, 3.147], [2.518, 2.67, 3.147], [2.517, 3.56, 4.399], [3.774, 4.456, 4.404], [2.516, -0.009, 4.408], [5.036, 0.003, 4.399], [1.256, 4.451, 4.403], [3.77, 0.892, 4.402], [5.03, 3.559, 4.407], [1.264, 0.896, 4.403], [1.259, 5.34, 5.664], [2.516, 2.676, 5.659], [3.772, 5.344, 5.663], [5.034, 6.231, 5.661], [2.515, 6.226, 5.664], [1.258, 1.783, 5.664], [3.774, 1.78, 5.662], [5.034, 2.668, 5.663], [1.258, 4.436, 6.932], [2.514, 3.572, 6.925], [2.514, 0.013, 6.918], [5.032, 0.014, 6.924], [5.033, 3.578, 6.921], [3.774, 4.436, 6.919], [3.772, 0.868, 6.921], [1.258, 0.874, 6.925], [2.52, 2.635, 8.101], [5.032, 2.643, 8.114], [2.516, 6.204, 8.119], [1.257, 5.373, 8.127], [5.036, 6.2, 8.115], [3.776, 1.813, 8.101], [1.258, 1.814, 8.117], [3.776, 5.37, 8.12], [2.524, 3.159, 9.358], [5.026, 3.166, 9.371], [2.519, 6.726, 9.378], [0.001, 6.714, 9.398], [3.782, 1.308, 9.378], [1.262, 1.316, 9.385], [3.773, 4.882, 9.397], [1.266, 4.857, 9.408], [3.119, 2.205, 11.786], [1.43, 4.611, 11.848], [4.813, 6.924, 11.835], [0.598, 2.206, 12.975], [2.292, 6.965, 13.006], [3.945, 4.568, 13.005], [3.11, 2.212, 14.513], [1.436, 4.584, 14.564], [4.803, 6.971, 14.53], [0.592, 2.222, 15.847], [2.284, 6.96, 15.855], [3.955, 4.591, 15.846], [3.107, 2.222, 17.235], [4.808, 6.963, 17.243], [1.44, 4.593, 17.337], [0.597, 2.238, 18.644], [2.281, 6.954, 18.649], [3.955, 4.597, 18.654]]}, "structure_relaxed_in_r2scan": {"lattice_angstrom": [[5.035, 0.0, 0.0], [0.0, 7.121, 0.0], [-0.465, -2.963, 34.882]], "species": ["Al", "Al", "Al", "Al", "Al", "Al", "Al", "Al", "F", "F", "F", "F", "F", "F", "F", "F", "C", "C", "C", "C", "C", "C", "C", "C", "C", "C", "C", "C", "C", "C", "C", "C", "C", "C", "C", "C", "C", "C", "C", "C", "C", "C", "C", "C", "C", "C", "C", "C", "C", "C", "C", "C", "C", "C", "C", "C", "C", "C", "C", "C", "C", "C", "C", "C", "C", "C", "C", "C", "C", "C", "C", "C", "C", "C", "C", "C", "C", "C", "C", "C", "C", "C", "C", "C", "C", "C", "C", "C", "C", "C", "C", "C", "C", "C", "C", "C", "C", "C", "C", "C", "C", "C", "C", "C", "C", "C", "C", "C", "C", "C", "C", "C", "C", "C", "C", "C", "C", "C", "C", "C", "F", "F", "F", "F", "F", "F", "F", "F", "Al", "Al", "Al", "Al", "Al", "Al", "Al", "Al", "Al", "Al", "Al", "Al", "Al", "Al", "Al", "Al", "Al", "Al"], "cartesian_positions_angstrom": [[3.576, 5.148, -14.106], [0.217, 2.84, -14.107], [1.897, 0.434, -13.92], [4.414, 0.432, -12.594], [2.669, 2.782, -12.608], [1.124, 5.206, -12.607], [3.651, 5.118, -11.44], [0.142, 2.869, -11.441], [3.777, 4.849, -8.1], [1.266, 1.297, -8.101], [1.26, 4.865, -8.105], [3.786, 1.306, -8.104], [5.028, 3.172, -8.099], [2.519, 6.713, -8.102], [2.512, 3.147, -8.104], [-0.008, 6.701, -8.104], [1.26, 1.805, -6.859], [1.26, 5.368, -6.861], [3.779, 1.809, -6.861], [2.518, 6.207, -6.86], [-0.002, 6.201, -6.86], [3.774, 5.367, -6.86], [2.518, 2.642, -6.862], [5.038, 2.644, -6.862], [1.26, 0.878, -5.66], [5.034, 3.569, -5.662], [0.002, 0.012, -5.664], [3.778, 4.44, -5.662], [1.256, 4.436, -5.664], [3.778, 0.877, -5.664], [2.519, 0.012, -5.661], [2.519, 3.576, -5.666], [0.001, 6.231, -4.405], [3.776, 1.781, -4.406], [1.261, 1.781, -4.403], [5.036, 2.67, -4.404], [1.259, 5.339, -4.406], [2.516, 6.23, -4.403], [3.777, 5.341, -4.404], [2.518, 2.673, -4.407], [0.0, 0.0, -3.147], [3.777, 4.451, -3.147], [0.0, 3.561, -3.147], [3.777, 0.89, -3.147], [2.518, 0.0, -3.147], [1.259, 4.451, -3.147], [2.518, 3.561, -3.147], [1.259, 0.89, -3.147], [1.259, 1.78, -1.888], [0.0, 6.231, -1.888], [1.259, 5.341, -1.888], [0.0, 2.67, -1.888], [3.777, 1.78, -1.888], [2.518, 6.231, -1.888], [3.777, 5.341, -1.888], [2.518, 2.67, -1.888], [2.518, 3.561, -0.629], [1.259, 0.89, -0.629], [2.518, 0.0, -0.629], [1.259, 4.451, -0.629], [0.0, 3.561, -0.629], [3.777, 0.89, -0.629], [0.0, 0.0, -0.629], [3.777, 4.451, -0.629], [3.777, 5.341, 0.629], [2.518, 2.67, 0.629], [3.777, 1.78, 0.629], [2.518, 6.231, 0.629], [1.259, 5.341, 0.629], [0.0, 2.67, 0.629], [1.259, 1.78, 0.629], [0.0, 6.231, 0.629], [0.0, 0.0, 1.888], [3.777, 4.451, 1.888], [0.0, 3.561, 1.888], [3.777, 0.89, 1.888], [2.518, 0.0, 1.888], [1.259, 4.451, 1.888], [2.518, 3.561, 1.888], [1.259, 0.89, 1.888], [1.259, 1.78, 3.147], [0.0, 6.231, 3.147], [1.259, 5.341, 3.147], [0.0, 2.67, 3.147], [3.777, 1.78, 3.147], [2.518, 6.231, 3.147], [3.777, 5.341, 3.147], [2.518, 2.67, 3.147], [2.518, 3.559, 4.406], [3.776, 4.451, 4.405], [2.517, 0.002, 4.404], [5.035, -0.002, 4.406], [1.261, 4.453, 4.406], [3.778, 0.892, 4.406], [5.037, 3.562, 4.404], [1.257, 0.892, 4.406], [1.261, 5.342, 5.664], [2.518, 2.669, 5.664], [3.776, 5.34, 5.664], [5.035, 6.229, 5.663], [2.519, 6.233, 5.662], [1.257, 1.782, 5.665], [3.778, 1.78, 5.665], [5.035, 2.673, 5.663], [1.26, 4.439, 6.921], [2.518, 3.573, 6.92], [2.518, 0.012, 6.922], [5.035, 0.011, 6.92], [5.036, 3.575, 6.922], [3.777, 4.439, 6.924], [3.777, 0.877, 6.923], [1.258, 0.877, 6.922], [2.518, 2.647, 8.119], [5.034, 2.644, 8.12], [2.518, 6.201, 8.118], [1.258, 5.369, 8.119], [5.037, 6.207, 8.118], [3.775, 1.809, 8.12], [1.259, 1.811, 8.119], [3.78, 5.369, 8.123], [2.524, 3.16, 9.36], [5.033, 3.146, 9.365], [2.52, 6.695, 9.365], [0.007, 6.722, 9.359], [3.771, 1.302, 9.364], [1.256, 1.314, 9.367], [3.777, 4.872, 9.37], [1.257, 4.866, 9.364], [3.105, 2.235, 12.746], [1.434, 4.59, 12.734], [4.791, 6.95, 12.747], [0.58, 2.229, 13.965], [2.28, 6.953, 13.962], [3.951, 4.592, 13.992], [3.105, 2.215, 15.418], [1.432, 4.592, 15.417], [4.792, 6.967, 15.416], [0.592, 2.214, 16.742], [2.271, 6.969, 16.741], [3.949, 4.591, 16.753], [3.102, 2.205, 18.102], [4.797, 6.979, 18.101], [1.431, 4.592, 18.171], [0.582, 2.212, 19.484], [2.281, 6.971, 19.483], [3.949, 4.592, 19.501]]}}, {"contact_face": "(100)", "contact_strains_percent": [-0.3, -6.0], "area_angstrom2": 44.8, "formula": "C150Al42F20", "electron_barrier_eV": 0.89, "hole_barrier_eV": 4.41, "interface_energy_J_per_m2": -3.62, "k_mesh": [4, 4, 1], "largest_force_eV_per_angstrom": 0.189, "relaxation_settled": true, "thickest_mixed_layer_angstrom": 0.0, "contact_atoms": 42, "contact_atoms_over_3.6_angstrom_from_the_semiconductors": 42, "structure_from_the_learned_potential": {"lattice_angstrom": [[-5.035, 3.561, 0.0], [-2.518, -7.121, 0.0], [1.963, -2.614, 38.395]], "species": ["Al", "Al", "Al", "Al", "Al", "Al", "Al", "Al", "Al", "Al", "Al", "Al", "F", "F", "F", "F", "F", "F", "F", "F", "F", "F", "C", "C", "C", "C", "C", "C", "C", "C", "C", "C", "C", "C", "C", "C", "C", "C", "C", "C", "C", "C", "C", "C", "C", "C", "C", "C", "C", "C", "C", "C", "C", "C", "C", "C", "C", "C", "C", "C", "C", "C", "C", "C", "C", "C", "C", "C", "C", "C", "C", "C", "C", "C", "C", "C", "C", "C", "C", "C", "C", "C", "C", "C", "C", "C", "C", "C", "C", "C", "C", "C", "C", "C", "C", "C", "C", "C", "C", "C", "C", "C", "C", "C", "C", "C", "C", "C", "C", "C", "C", "C", "C", "C", "C", "C", "C", "C", "C", "C", "C", "C", "C", "C", "C", "C", "C", "C", "C", "C", "C", "C", "C", "C", "C", "C", "C", "C", "C", "C", "C", "C", "C", "C", "C", "C", "C", "C", "C", "C", "C", "C", "C", "C", "C", "C", "C", "C", "C", "C", "C", "C", "C", "C", "C", "C", "C", "C", "C", "C", "C", "C", "F", "F", "F", "F", "F", "F", "F", "F", "F", "F", "Al", "Al", "Al", "Al", "Al", "Al", "Al", "Al", "Al", "Al", "Al", "Al", "Al", "Al", "Al", "Al", "Al", "Al", "Al", "Al", "Al", "Al", "Al", "Al", "Al", "Al", "Al", "Al", "Al", "Al"], "cartesian_positions_angstrom": [[-2.362, -1.766, -15.686], [-3.62, -5.325, -15.685], [-4.876, 2.984, -15.683], [-3.621, 0.611, -15.68], [-6.137, -0.58, -15.681], [-4.88, -2.954, -15.678], [-1.732, 0.016, -13.607], [-2.988, -3.549, -13.599], [-5.507, 1.209, -13.596], [-4.248, -1.171, -13.581], [-6.761, -2.356, -13.582], [-5.506, -4.731, -13.567], [-5.036, -0.418, -10.64], [-5.032, -3.962, -10.636], [-5.038, 3.162, -10.639], [-3.776, 1.302, -10.646], [-3.788, -2.271, -10.633], [-2.509, -3.959, -10.64], [-1.262, -2.25, -10.649], [-3.766, -5.824, -10.644], [-6.298, -2.246, -10.643], [-2.532, -0.398, -10.637], [-5.034, -0.915, -9.374], [-5.033, -4.482, -9.378], [-3.78, 1.812, -9.381], [-1.261, -1.749, -9.384], [-3.778, -1.751, -9.379], [-3.772, -5.313, -9.378], [-6.293, -1.748, -9.371], [-5.039, 2.648, -9.383], [-2.517, -4.474, -9.38], [-2.52, -0.914, -9.377], [-5.036, 0.017, -8.179], [-1.256, -2.683, -8.188], [-5.033, -3.548, -8.183], [-3.777, -2.683, -8.185], [-3.778, 0.878, -8.18], [-2.516, -3.544, -8.184], [-2.519, -7.104, -8.182], [-1.257, 0.881, -8.182], [-6.291, -2.685, -8.179], [-2.515, 0.02, -8.181], [-2.517, -4.448, -6.922], [-3.773, -5.338, -6.924], [-3.779, -1.776, -6.925], [-5.037, -0.889, -6.923], [-5.034, -4.454, -6.924], [-3.778, 1.784, -6.921], [-6.294, -1.779, -6.92], [-5.037, 2.668, -6.921], [-1.26, -1.781, -6.926], [-2.52, -0.893, -6.926], [-2.516, -3.557, -5.665], [-3.775, -6.231, -5.666], [-3.777, 0.888, -5.668], [-2.518, -7.118, -5.666], [-6.294, -2.672, -5.664], [-5.036, 0.002, -5.664], [-5.034, -3.558, -5.664], [-1.26, -2.671, -5.666], [-3.776, -2.67, -5.669], [-2.518, 0.001, -5.667], [-2.52, -4.45, -4.407], [-3.777, -5.338, -4.407], [-2.515, -0.893, -4.407], [-5.036, 2.67, -4.404], [-5.037, -0.891, -4.406], [-3.776, -1.778, -4.406], [-1.258, -1.78, -4.408], [-6.295, -1.777, -4.407], [-5.037, -4.452, -4.406], [-3.778, 1.783, -4.404], [-2.518, 0.0, -3.147], [-3.777, -2.67, -3.147], [-5.036, -3.561, -3.147], [-3.777, 0.89, -3.147], [0.0, 0.0, -3.147], [-1.259, -2.67, -3.147], [-2.518, -3.561, -3.147], [-1.259, 0.89, -3.147], [-5.036, 0.0, -3.147], [-6.294, -2.67, -3.147], [-3.777, -5.341, -1.888], [-2.518, -0.89, -1.888], [-3.777, -1.78, -1.888], [-5.036, -4.451, -1.888], [-6.294, -1.78, -1.888], [-5.036, 2.67, -1.888], [-1.259, -1.78, -1.888], [-2.518, -4.451, -1.888], [-3.777, 1.78, -1.888], [-5.036, -0.89, -1.888], [-2.518, -3.561, -0.629], [-1.259, 0.89, -0.629], [-2.518, 0.0, -0.629], [-3.777, -2.67, -0.629], [-5.036, 0.0, -0.629], [-6.294, -2.67, -0.629], [0.0, 0.0, -0.629], [-1.259, -2.67, -0.629], [-5.036, -3.561, -0.629], [-3.777, 0.89, -0.629], [-1.259, -1.78, 0.629], [-2.518, -4.451, 0.629], [-3.777, -5.341, 0.629], [-2.518, -0.89, 0.629], [-3.777, 1.78, 0.629], [-5.036, -0.89, 0.629], [-6.294, -1.78, 0.629], [-5.036, 2.67, 0.629], [-3.777, -1.78, 0.629], [-5.036, -4.451, 0.629], [0.0, 0.0, 1.888], [-1.259, -2.67, 1.888], [-2.518, -3.561, 1.888], [-1.259, 0.89, 1.888], [-5.036, -3.561, 1.888], [-3.777, 0.89, 1.888], [-5.036, 0.0, 1.888], [-6.294, -2.67, 1.888], [-2.518, 0.0, 1.888], [-3.777, -2.67, 1.888], [-6.294, -1.78, 3.147], [-5.036, 2.67, 3.147], [-1.259, -1.78, 3.147], [-2.518, -4.451, 3.147], [-3.777, -1.78, 3.147], [-5.036, -4.451, 3.147], [-3.777, 1.78, 3.147], [-5.036, -0.89, 3.147], [-3.777, -5.341, 3.147], [-2.518, -0.89, 3.147], [-3.777, 0.889, 4.411], [-6.294, -2.675, 4.405], [-1.261, -2.672, 4.408], [-5.037, 0.002, 4.405], [-2.516, -7.123, 4.404], [-2.516, -3.559, 4.407], [-5.036, -3.559, 4.406], [-3.774, -2.676, 4.405], [-1.255, 0.888, 4.408], [-2.516, 0.002, 4.409], [-3.774, 1.788, 5.664], [-6.298, -1.781, 5.665], [-5.037, 2.669, 5.664], [-5.036, -0.896, 5.664], [-1.262, -1.782, 5.67], [-3.776, -5.334, 5.664], [-3.775, -1.775, 5.661], [-2.513, -4.449, 5.666], [-5.035, -4.446, 5.663], [-2.517, -0.891, 5.666], [-1.263, -2.688, 6.93], [-2.519, -7.109, 6.931], [-1.258, 0.882, 6.93], [-5.037, 0.016, 6.925], [-2.52, -3.547, 6.924], [-2.518, 0.016, 6.924], [-6.294, -2.689, 6.926], [-3.778, 0.879, 6.922], [-3.776, -2.684, 6.92], [-5.032, -3.544, 6.925], [-3.773, -5.315, 8.124], [-5.036, -0.92, 8.115], [-5.038, 2.638, 8.123], [-2.518, -4.482, 8.118], [-2.52, -0.923, 8.114], [-5.032, -4.48, 8.115], [-1.259, -1.749, 8.122], [-3.781, -1.749, 8.119], [-3.776, 1.813, 8.116], [-6.292, -1.747, 8.116], [-3.769, -5.819, 9.386], [-2.508, -3.983, 9.39], [-2.538, -0.402, 9.37], [-3.786, -2.271, 9.382], [-3.767, 1.296, 9.381], [-5.036, -0.411, 9.373], [-5.035, 3.152, 9.381], [-5.026, -3.96, 9.376], [-1.262, -2.264, 9.383], [-6.292, -2.255, 9.382], [-3.536, -1.42, 12.277], [-4.8, -4.981, 12.285], [-2.283, -3.797, 12.289], [-6.054, -2.602, 12.298], [-1.017, -0.236, 12.309], [-4.798, 0.952, 12.312], [-4.171, -3.197, 14.39], [-2.913, 0.362, 14.392], [-2.912, -5.569, 14.394], [-5.431, -0.826, 14.396], [-1.657, -2.013, 14.396], [-4.17, 2.738, 14.397], [-4.799, -4.977, 16.476], [-1.024, -0.23, 16.479], [-4.8, 0.958, 16.48], [-3.542, -1.417, 16.476], [-2.283, -3.79, 16.48], [-6.059, -2.604, 16.48], [-2.914, 0.364, 18.553], [-1.656, -2.009, 18.555], [-5.433, -0.822, 18.554], [-4.174, -3.196, 18.554], [-2.914, -5.57, 18.555], [-4.173, 2.738, 18.554], [-3.543, -1.416, 20.629], [-2.285, -3.79, 20.633], [-6.061, -2.603, 20.628], [-4.801, -4.976, 20.629], [-1.025, -0.229, 20.632], [-4.802, 0.957, 20.628]]}, "structure_relaxed_in_r2scan": {"lattice_angstrom": [[-5.035, 3.561, 0.0], [-2.518, -7.121, 0.0], [1.968, -2.609, 40.102]], "species": ["Al", "Al", "Al", "Al", "Al", "Al", "Al", "Al", "Al", "Al", "Al", "Al", "F", "F", "F", "F", "F", "F", "F", "F", "F", "F", "C", "C", "C", "C", "C", "C", "C", "C", "C", "C", "C", "C", "C", "C", "C", "C", "C", "C", "C", "C", "C", "C", "C", "C", "C", "C", "C", "C", "C", "C", "C", "C", "C", "C", "C", "C", "C", "C", "C", "C", "C", "C", "C", "C", "C", "C", "C", "C", "C", "C", "C", "C", "C", "C", "C", "C", "C", "C", "C", "C", "C", "C", "C", "C", "C", "C", "C", "C", "C", "C", "C", "C", "C", "C", "C", "C", "C", "C", "C", "C", "C", "C", "C", "C", "C", "C", "C", "C", "C", "C", "C", "C", "C", "C", "C", "C", "C", "C", "C", "C", "C", "C", "C", "C", "C", "C", "C", "C", "C", "C", "C", "C", "C", "C", "C", "C", "C", "C", "C", "C", "C", "C", "C", "C", "C", "C", "C", "C", "C", "C", "C", "C", "C", "C", "C", "C", "C", "C", "C", "C", "C", "C", "C", "C", "C", "C", "C", "C", "C", "C", "F", "F", "F", "F", "F", "F", "F", "F", "F", "F", "Al", "Al", "Al", "Al", "Al", "Al", "Al", "Al", "Al", "Al", "Al", "Al", "Al", "Al", "Al", "Al", "Al", "Al", "Al", "Al", "Al", "Al", "Al", "Al", "Al", "Al", "Al", "Al", "Al", "Al"], "cartesian_positions_angstrom": [[-2.364, -1.774, -16.461], [-3.623, -5.335, -16.461], [-4.881, 2.973, -16.461], [-3.622, 0.599, -16.462], [-6.14, -0.587, -16.462], [-4.881, -2.961, -16.461], [-1.732, 0.007, -14.328], [-2.995, -3.556, -14.33], [-5.513, 1.191, -14.329], [-4.25, -1.18, -14.328], [-6.768, -2.367, -14.33], [-5.513, -4.743, -14.328], [-5.036, -0.406, -10.623], [-5.034, -3.973, -10.625], [-5.036, 3.15, -10.625], [-3.78, 1.296, -10.624], [-3.77, -2.252, -10.625], [-2.518, -3.971, -10.621], [-1.26, -2.258, -10.626], [-3.78, -5.816, -10.628], [-6.294, -2.254, -10.628], [-2.518, -0.41, -10.626], [-5.035, -0.918, -9.382], [-5.036, -4.478, -9.382], [-3.776, 1.806, -9.382], [-1.258, -1.753, -9.382], [-3.775, -1.752, -9.38], [-3.778, -5.314, -9.383], [-6.295, -1.751, -9.384], [-5.035, 2.643, -9.382], [-2.52, -4.479, -9.379], [-2.516, -0.918, -9.383], [-5.036, 0.012, -8.183], [-1.259, -2.683, -8.183], [-5.037, -3.548, -8.184], [-3.777, -2.683, -8.181], [-3.777, 0.876, -8.183], [-2.518, -3.548, -8.181], [-2.518, -7.109, -8.183], [-1.259, 0.877, -8.184], [-6.296, -2.682, -8.185], [-2.518, 0.011, -8.184], [-2.519, -4.453, -6.924], [-3.778, -5.341, -6.925], [-3.776, -1.779, -6.923], [-5.035, -0.891, -6.924], [-5.036, -4.45, -6.924], [-3.776, 1.78, -6.925], [-6.294, -1.78, -6.926], [-5.035, 2.67, -6.924], [-1.258, -1.78, -6.924], [-2.517, -0.89, -6.924], [-2.518, -3.562, -5.666], [-3.776, -6.231, -5.666], [-3.777, 0.89, -5.665], [-2.517, -7.122, -5.666], [-6.295, -2.669, -5.666], [-5.036, -0.0, -5.665], [-5.036, -3.559, -5.665], [-1.259, -2.671, -5.665], [-3.776, -2.67, -5.664], [-2.517, 0.0, -5.665], [-2.517, -4.451, -4.406], [-3.776, -5.341, -4.406], [-2.518, -0.89, -4.406], [-5.036, 2.67, -4.406], [-5.036, -0.89, -4.406], [-3.777, -1.78, -4.405], [-1.26, -1.78, -4.406], [-6.294, -1.781, -4.406], [-5.035, -4.45, -4.406], [-3.776, 1.781, -4.406], [-2.518, 0.0, -3.147], [-3.777, -2.67, -3.147], [-5.036, -3.561, -3.147], [-3.777, 0.89, -3.147], [0.0, 0.0, -3.147], [-1.259, -2.67, -3.147], [-2.518, -3.561, -3.147], [-1.259, 0.89, -3.147], [-5.036, 0.0, -3.147], [-6.294, -2.67, -3.147], [-3.777, -5.341, -1.888], [-2.518, -0.89, -1.888], [-3.777, -1.78, -1.888], [-5.036, -4.451, -1.888], [-6.294, -1.78, -1.888], [-5.036, 2.67, -1.888], [-1.259, -1.78, -1.888], [-2.518, -4.451, -1.888], [-3.777, 1.78, -1.888], [-5.036, -0.89, -1.888], [-2.518, -3.561, -0.629], [-1.259, 0.89, -0.629], [-2.518, 0.0, -0.629], [-3.777, -2.67, -0.629], [-5.036, 0.0, -0.629], [-6.294, -2.67, -0.629], [0.0, 0.0, -0.629], [-1.259, -2.67, -0.629], [-5.036, -3.561, -0.629], [-3.777, 0.89, -0.629], [-1.259, -1.78, 0.629], [-2.518, -4.451, 0.629], [-3.777, -5.341, 0.629], [-2.518, -0.89, 0.629], [-3.777, 1.78, 0.629], [-5.036, -0.89, 0.629], [-6.294, -1.78, 0.629], [-5.036, 2.67, 0.629], [-3.777, -1.78, 0.629], [-5.036, -4.451, 0.629], [0.0, 0.0, 1.888], [-1.259, -2.67, 1.888], [-2.518, -3.561, 1.888], [-1.259, 0.89, 1.888], [-5.036, -3.561, 1.888], [-3.777, 0.89, 1.888], [-5.036, 0.0, 1.888], [-6.294, -2.67, 1.888], [-2.518, 0.0, 1.888], [-3.777, -2.67, 1.888], [-6.294, -1.78, 3.147], [-5.036, 2.67, 3.147], [-1.259, -1.78, 3.147], [-2.518, -4.451, 3.147], [-3.777, -1.78, 3.147], [-5.036, -4.451, 3.147], [-3.777, 1.78, 3.147], [-5.036, -0.89, 3.147], [-3.777, -5.341, 3.147], [-2.518, -0.89, 3.147], [-3.776, 0.889, 4.405], [-6.295, -2.671, 4.406], [-1.26, -2.671, 4.406], [-5.036, 0.0, 4.406], [-2.518, -7.122, 4.407], [-2.518, -3.561, 4.406], [-5.036, -3.561, 4.407], [-3.777, -2.67, 4.407], [-1.259, 0.89, 4.405], [-2.517, -0.0, 4.406], [-3.777, 1.778, 5.665], [-6.294, -1.779, 5.664], [-5.035, 2.669, 5.665], [-5.036, -0.89, 5.664], [-1.259, -1.78, 5.664], [-3.776, -5.342, 5.664], [-3.777, -1.78, 5.666], [-2.518, -4.452, 5.664], [-5.036, -4.454, 5.664], [-2.518, -0.891, 5.664], [-1.258, -2.684, 6.922], [-2.517, -7.108, 6.922], [-1.259, 0.877, 6.924], [-5.035, 0.011, 6.924], [-2.517, -3.549, 6.923], [-2.517, 0.011, 6.924], [-6.294, -2.682, 6.923], [-3.776, 0.876, 6.925], [-3.777, -2.686, 6.922], [-5.037, -3.549, 6.921], [-3.777, -5.312, 8.121], [-5.034, -0.918, 8.124], [-5.037, 2.643, 8.121], [-2.518, -4.478, 8.122], [-2.516, -0.918, 8.124], [-5.037, -4.478, 8.121], [-1.259, -1.754, 8.123], [-3.775, -1.753, 8.12], [-3.778, 1.808, 8.122], [-6.294, -1.751, 8.121], [-3.778, -5.813, 9.365], [-2.516, -3.971, 9.365], [-2.513, -0.413, 9.368], [-3.772, -2.257, 9.364], [-3.775, 1.302, 9.365], [-5.038, -0.408, 9.366], [-5.038, 3.147, 9.365], [-5.039, -3.975, 9.366], [-1.262, -2.26, 9.366], [-6.291, -2.254, 9.365], [-3.54, -1.414, 12.985], [-4.803, -4.978, 12.985], [-2.286, -3.79, 12.988], [-6.058, -2.602, 12.988], [-1.022, -0.228, 12.987], [-4.803, 0.957, 12.988], [-4.172, -3.196, 15.117], [-2.913, 0.364, 15.117], [-2.913, -5.57, 15.118], [-5.43, -0.822, 15.118], [-1.654, -2.009, 15.117], [-4.171, 2.738, 15.117], [-4.801, -4.976, 17.248], [-1.025, -0.229, 17.247], [-4.801, 0.958, 17.248], [-3.543, -1.416, 17.248], [-2.283, -3.789, 17.247], [-6.061, -2.603, 17.248], [-2.913, 0.364, 19.381], [-1.654, -2.009, 19.381], [-5.431, -0.822, 19.381], [-4.172, -3.196, 19.381], [-2.913, -5.57, 19.381], [-4.172, 2.738, 19.381], [-3.542, -1.416, 21.514], [-2.284, -3.79, 21.513], [-6.06, -2.602, 21.513], [-4.802, -4.977, 21.514], [-1.025, -0.229, 21.513], [-4.802, 0.958, 21.514]]}}], "notes_on_the_results": {"notes": ["the relaxation of cell 2 stopped before it had settled, so those values aren't a fully relaxed interface's"]}, "run_times": ["structure search with the learned potential PET-MAD, 3 runs (146 to 212 atoms): 1,003 to 1,240 s each on 16 vCPUs (AMD EPYC).", "r²SCAN relaxation in our DFT code, 3 runs (146 to 212 atoms): 315 to 707 s each on 16 vCPUs (AMD EPYC, Intel Xeon).", "r²SCAN single point in our DFT code, 3 runs (146 to 212 atoms): 162 to 299 s each on 16 vCPUs (AMD EPYC, Intel Xeon)."]}